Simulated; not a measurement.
{"defect": "a dangling bond on Ge, backed by two Si and one Ge", "passivant": "OH", "place": "0.9 Å into the Si₀.₅Ge₀.₅ from interface 1, relaxed Si₀.₅Ge₀.₅(001) under SiO₂", "stack": "SiO₂ on relaxed Si₀.₅Ge₀.₅(001)", "series": ["one dangling bond's passivants (at H106, a dangling bond on Ge, backed by two Si and one Ge) in a stack of SiO₂ on relaxed Si₀.₅Ge₀.₅(001), by the passivant", "OH on the dangling bonds in a stack of SiO₂ on relaxed Si₀.₅Ge₀.₅(001)", "OH, at the dangling bond that H106 leaves in a stack of SiO₂ on relaxed Si₀.₇₅Ge₀.₂₅(001), and in stacks of the same bonding, by the channel's share of Ge"], "model": "The clean cell has 212 atoms and is 11.1 × 11.1 Å in the plane. It repeats 18 Å of Si₀.₅Ge₀.₅ and 12 Å of amorphous SiO₂, with no vacuum. In the plane the Si₀.₅Ge₀.₅ has r²SCAN's lattice constant (a = 5.550 Å). The alloy is ordered, but its atoms that bond to the film's anions are all Si, and those that bear H are Ge. Its band edges are those of a 16-atom cell, which in r²SCAN lay within 0.06 eV (about 10% of the gap) of the mean of six random 64-atom ones. The film is one small, fully bonded network of about 2.2 g/cm³, which stands in for the glass. The channel's atoms with one, two and three bonds to O number 5, 2 and 1 at interface 1, and 4, 3 and 2 at interface 2. The cell is one of 48 networks that were annealed by switching bonds under a model of springs, with four H atoms on chosen sorts of site. The learned potential PET-MAD relaxed the lowest, and r²SCAN chose among eight for a low energy, a clean gap, a small field in the channel and a usual density. The cell was aged until 47 anneals and pushes with PET-MAD proposed nothing that r²SCAN put 0.01 eV lower. r²SCAN then relaxed its atoms and its period. A real interface has many local structures, and this is only one.", "method": "Plane-wave PAW DFT in our DFT code, with waves that fade out about a cutoff of 510 eV and end at 561, the one k-point (¼, ¼, ¼) and 0.01 eV of Gaussian smearing. The meta-GGA r²SCAN and the screened hybrid HSE06 each relaxed all the atoms, at a fixed lattice. The learned potential PET-MAD, which knows no charge, relaxed 10 starts of the bare defect and 50 with the passivant, and proposed their forms. Rough neutral single points, and then the relaxed states' orbitals, suggested which charges could be stable with the Fermi level between about -1.6 and 2.5 eV on HSE06's scale below. No charge past ±4 was tried, nor past ±2 in a cell that differs from the clean one only by an O atom or an added H. r²SCAN relaxed the likeliest forms, and any that were built by rule, with the charge +3, +2, +1, 0 or −1 when bare and +2, +1 or 0 with the passivant. In each charge that the passivated one held, it also relaxed any new form among the lowest two that another learned potential found from those forms and 32 or more distortions. For the passivated defect that search had two rounds, whose starts and forms are counted together, repeats included. The second had more and other distortions, and handed up to twice as many forms to r²SCAN. HSE06 relaxed the lowest of them, and further starts. Each charge's lowest state was then solved again with a free spin and a search for lower electronic states. A charge counts only if it stays at the defect, and its periodic images are removed by this study's own solution of Komsa and Pasquarello's model for layered dielectrics. The single points are only of the charges that HSE06 holds. So small a cell can't show a shallow level. A layer's band edges are calculated apart, in the same functional on a k-mesh, and lined up by the potential at its inner atoms. They are the bulk material's, and lack a thin layer's confinement, though a monolayer's are those of the lone sheet. A crystal's have r²SCAN's shift from spin–orbit coupling, which nothing else has, and a glass's lie in the tails of its bands. No energy has vibrations or temperature.", "known_errors": "Against 10 measured activation energies of H₂'s reaction with dangling bonds and of the H's loss, with zero-point terms, HSE06 was 0.35 eV off on average (16% of their size). That missed our marks, but beat predicting no change between like cases. The others' mean misses were: HISS 0.36 eV (17%), r²SCAN 0.39 eV (18%). At the Si and Ge of a channel, its barriers counted from H₂ in the gas were on average 0.33 eV too low (21%), and its energies to free an H atom 0.48 eV too high (18%). Some of the measured barriers count from H₂ dissolved in the oxide, which could move that first error by 0.1 eV (6%) either way. Those are all in Si, SiGe, SiC or SiO₂, and no other material's, passivant's or step's energy was checked. r²SCAN's anharmonic X–H stretches were on average 2.6% from 12 measured ones, some of them on free surfaces. That failed our check, as it did no better between like cases than predicting no change. Against 10 measured levels of dangling bonds at Si and SiC under SiO₂, HSE06 was 0.58 eV off on average (28% of the gap). That failed our check, as it did no better between like cases than predicting no change. On Si its +1/0 levels were on average 0.31 eV too low (28%), and its 0/−1 levels 0.13 eV too high (12%). On SiC those of a C adatom over a second-layer C, which may not be the measured centre, were 2.01 eV too high (62%). Against 46 measured levels of main-group defects in bulk crystals, placed in the middle of such stacks' channels, HSE06 gave a value for 43, and was 0.13 eV off on average (7% of the gap). That missed our marks, but beat predicting no change between like cases. Against 24 measured levels of transition metals placed likewise, HSE06 was 0.18 eV off on average (13% of the gap). That passed our check. Against 9 measured levels in insulators, which are less surely assigned, HSE06 gave a value for 7, and was 0.54 eV off on average (8% of the insulator's calculated gap), mostly too low. That missed our marks, but beat predicting no change between like cases. Against 36 measured valence offsets at insulators, HSE06 was 0.73 eV off on average (36% of their size), mostly too low. That missed our marks, but beat predicting no change between like cases. HSE06's isotropic hyperfine couplings were a median of 22% from 9 measured ones. That missed our marks, but beat predicting no change between like cases. This stack's HSE06 barrier for electrons from Si₀.₅Ge₀.₅ into amorphous SiO₂, as a mean over its interfaces, is 0.82 eV (27%) under one laboratory's measurement. A 4×4 k-mesh moved r²SCAN's formation energies of seven defects by up to 0.03 eV (about 1%) in a stack on Si that is 12 Å wide, and a Si vacancy's by 0.18 eV (about 5%) in one of 11 Å. The search for forms had one round unless the method says two, and it can miss a lower one, above all in a glass. After one round, a harder search put some charge over 0.1 eV lower in r²SCAN in 18 of 70 random defects, by 0.55 eV on average (19% of those formation energies) and up to 1.3. After two, a third round did so in 8 of 50 others, by 0.47 eV on average (23% of those formation energies) and up to 1.0. A state with fewer than two unpaired electrons had our DFT code's light search for lower electronic states, and its standard one lowered none of 180 such states. In 139 defects, VASP's r²SCAN levels on the same structures differed by 0.02 eV on average (0.8% of the first layer's HSE06 gap). In 73 cases drawn at random, a wider search from another seed found a passivated form over 0.1 eV lower in r²SCAN for 21, by up to 3.44 eV (74% of its binding energy). In 69 cases, VASP's r²SCAN binding energy on the same structures differed by 0.03 eV on average (0.5%).", "notes": ["The stack was built round an H atom at this site, so a larger passivant may have less room than one that was there as the insulator grew.", "In each charge the search preferred forms in which the passivant stays as a cap on that atom. One with other bonds can be lower.", "In HSE06 the passivant isn't only a cap, as it also bonds to other atoms: in charge +2 and +1, Si97. Such a charge's energies aren't those of one bond.", "At a level outside the gap of Si₀.₅Ge₀.₅, one of the two charges would in time give its carrier to those bands. It stays at the defect here, since this thin cell's gap is wider or its own atoms hold it.", "With the passivant: In r²SCAN the search found a lower electronic state for charge +2, whose energy is given without a relaxation of its own.", "With the passivant: In HSE06's charge +2 and +1 the defect's rebonding has left Ge100 short of a bond, about 5 Å away and 1.3 Å into the Si₀.₅Ge₀.₅ from interface 1, relaxed Si₀.₅Ge₀.₅(001) under SiO₂. In charge +1 an unpaired electron is centred there. A carrier on such an atom counts as staying at the defect, but the place given and the model of the images don't follow it there. "], "conventions": "Edges, levels and orbitals count from each functional's own valence edge of Si₀.₅Ge₀.₅, where that layer comes nearest to the bare defect. A built-in field makes that edge vary with depth, which moves any energy that changes the charge. A binding energy is what it takes to remove the passivant, and a reaction energy is negative where passivation gives energy off. An energy at an edge or at mid-gap has the Fermi level there in Si₀.₅Ge₀.₅, and each defect in its lowest held charge. Atoms keep their numbers in the clean stack, added ones follow those, and z runs across the layers. Each near atom is at its periodic image nearest the defect, so a bond may cross the cell's edge. An IAO charge is an atom's charge in our DFT code's intrinsic atomic orbitals.", "band_edges_eV": {"HSE06": {"Si₀.₅Ge₀.₅": {"valence": 0.0, "conduction": 0.93}, "amorphous SiO₂": {"valence": -4.28, "conduction": 3.19}}, "HISS": {"Si₀.₅Ge₀.₅": {"valence": 0.0, "conduction": 1.18}, "amorphous SiO₂": {"valence": -4.83, "conduction": 3.71}}, "TASK": {"Si₀.₅Ge₀.₅": {"valence": 0.0, "conduction": 0.9}, "amorphous SiO₂": {"valence": -4.03, "conduction": 4.47}}, "r²SCAN": {"Si₀.₅Ge₀.₅": {"valence": 0.0, "conduction": 0.6}, "amorphous SiO₂": {"valence": -3.65, "conduction": 2.71}}, "G₀W₀ from HSE06, in the bulk crystal, on HSE06's scale, with no like correction to the defect's levels": {"known_error": "G₀W₀'s edges aren't shown to be better than the hybrids'. It has no vertex terms or vibrations, its gap of Si is 1.41 eV, or 26% over the 1.12 measured at room temperature, and a start from r²SCAN made seven crystals' gaps 6 to 15% narrower.", "Si₀.₅Ge₀.₅": {"valence": -0.55, "conduction": 0.62}}}, "binding_energy_eV": {"against a free OH radical": {"with both in charge +1": {"HSE06": 3.72, "HISS": 3.88}, "with both in charge 0": {"HSE06": 3.87, "HISS": 3.93, "r²SCAN": 3.99}, "at the valence edge": {"HSE06": 3.87, "HISS": 3.93, "r²SCAN": 3.99}, "at mid-gap": {"HSE06": 3.71, "HISS": 3.93, "r²SCAN": 3.78}, "at the conduction edge": {"HSE06": 3.24, "HISS": 3.34, "r²SCAN": 3.48}}}, "reaction_energy_at_mid-gap_eV": {"exchanging atoms with O₂ molecules and H₂ molecules": {"HSE06": -3.32, "HISS": -3.7, "r²SCAN": -3.33}, "from H₂O, giving off 1/2 H₂": {"HSE06": -0.7, "HISS": -0.94, "r²SCAN": -0.84}}, "effect on the gap of Si₀.₅Ge₀.₅": {"bare, it has a deep level in the gap; with the passivant, it is neutral across the gap": ["HSE06", "HISS", "TASK", "r²SCAN"]}, "lowest_held_charges_as_the_Fermi_level_rises_through_that_gap": {"bare": {"HSE06": ["0", "−1"], "HISS": ["0", "−1"], "TASK": ["0", "−1"], "r²SCAN": ["0", "−1"]}, "passivated": {"HSE06": ["0"], "HISS": ["0"], "TASK": ["0"], "r²SCAN": ["0"]}}, "charge_transition_levels_eV": {"bare": {"+1/0": {"HSE06": -0.4, "HISS": -0.32, "TASK": -0.67}, "0/−1": {"HSE06": 0.3, "HISS": 0.6, "TASK": 0.15, "r²SCAN": 0.09}}, "passivated": {"+2/0": {"r²SCAN": -0.48}, "+1/0, which are never the lowest together in HSE06": {"HSE06": -0.55, "HISS": -0.36, "TASK": -1.0, "r²SCAN": -0.69}}}, "agreement_of_the_functionals": {"spread_of_the_binding_energy_at_mid-gap": "0.22 eV, or 6% of HSE06's binding energy", "all_give_the_reaction_with_the_elements_one_sign": true}, "bare_at_mid-gap_in_HSE06": [{"charge": "−1", "net_spin_moment_mu_B": 0, "atoms": [{"atom": "Ge102", "bonds_angstrom": {"Si105": 2.451, "Si94": 2.457, "Ge91": 2.526}, "bond_angles_degrees": [95.3, 95.3, 102.4], "iao_charge": -0.31, "iao_charge_in_the_clean_stack": -0.05}], "largest_move_of_a_host_atom_angstrom": {"within 5 Å": 0.46, "beyond": 0.05}, "localised_orbitals": [{"eV": -0.18, "spin": "both", "filling": 1.0, "share_on_the_near_atoms": 0.66, "largest_shares": {"Ge102": 0.39, "Si94": 0.08}}], "included_correction_for_periodic_images_eV": 0.05}], "passivated_in_HSE06": [{"charge": "+2", "net_spin_moment_mu_B": 0, "atoms": [{"atom": "O213", "bonds_angstrom": {"H214": 0.972, "Si97": 1.764, "Ge102": 2.054}, "bond_angles_degrees": [107.4, 109.3, 137.9]}, {"atom": "H214", "bonds_angstrom": {"O213": 0.972}, "iao_charge": 0.42}, {"atom": "Ge102", "bonds_angstrom": {"O213": 2.054, "Si94": 2.415, "Si105": 2.438, "Ge91": 2.474}, "bond_angles_degrees": [103.2, 104.1, 108.2, 110.6, 112.1, 117.7], "iao_charge": 0.26, "iao_charge_in_the_clean_stack": -0.05}, {"atom": "Si97", "bonds_angstrom": {"O195": 1.657, "O213": 1.764, "Ge89": 2.363, "Si90": 2.399}, "bond_angles_degrees": [105.1, 107.3, 107.4, 108.2, 113.2, 115.1], "iao_charge": 0.99, "iao_charge_in_the_clean_stack": 0.59}, {"atom": "Ge100", "bonds_angstrom": {"H107": 1.52, "Si92": 2.362, "Ge93": 2.417}, "bond_angles_degrees": [115.1, 121.6, 122.7], "iao_charge": 0.39, "iao_charge_in_the_clean_stack": 0.01}], "new_bonds_angstrom": {"Si97–O213": 1.76, "Ge102–O213": 2.05, "O213–H214": 0.97}, "broken_bonds_angstrom": {"Si97–Ge100": 4.13}, "largest_move_of_a_host_atom_angstrom": {"within 5 Å": 1.16, "beyond": 0.56}, "included_correction_for_periodic_images_eV": 0.18}, {"charge": "+1", "net_spin_moment_mu_B": 1, "atoms": [{"atom": "O213", "bonds_angstrom": {"H214": 0.97, "Si97": 1.78, "Ge102": 2.038}, "bond_angles_degrees": [107.7, 108.5, 139.7]}, {"atom": "H214", "bonds_angstrom": {"O213": 0.97}, "iao_charge": 0.42}, {"atom": "Ge102", "bonds_angstrom": {"O213": 2.038, "Si94": 2.419, "Si105": 2.431, "Ge91": 2.479}, "bond_angles_degrees": [103.9, 104.2, 107.5, 111.3, 112.3, 116.9], "iao_charge": 0.26, "iao_charge_in_the_clean_stack": -0.05}, {"atom": "Ge100", "bonds_angstrom": {"H107": 1.521, "Si92": 2.338, "Ge93": 2.421}, "bond_angles_degrees": [113.9, 119.3, 119.9], "iao_charge": 0.04, "iao_charge_in_the_clean_stack": 0.01}, {"atom": "Si97", "bonds_angstrom": {"O195": 1.657, "O213": 1.78, "Ge89": 2.364, "Si90": 2.401}, "bond_angles_degrees": [101.6, 105.8, 106.5, 110.6, 113.0, 117.9], "iao_charge": 0.97, "iao_charge_in_the_clean_stack": 0.59}], "new_bonds_angstrom": {"Si97–O213": 1.78, "Ge102–O213": 2.04, "O213–H214": 0.97}, "broken_bonds_angstrom": {"Si97–Ge100": 3.74}, "largest_move_of_a_host_atom_angstrom": {"within 5 Å": 1.1}, "hirshfeld_spins": {"Ge100": 0.53}, "hyperfine_couplings_MHz": [{"atom": "Ge100", "isotope": "Ge-73", "isotropic": -92.8, "principal_values": [-150.4, -64.2, -63.7]}, {"atom": "O195", "isotope": "O-17", "isotropic": -21.4, "principal_values": [-29.3, -17.4, -17.3]}, {"atom": "Ge84", "isotope": "Ge-73", "isotropic": -24.4, "principal_values": [-28.4, -22.6, -22.1]}, {"atom": "Si97", "isotope": "Si-29", "isotropic": -5.4, "principal_values": [-7.3, -4.5, -4.3]}], "included_correction_for_periodic_images_eV": 0.07}, {"charge": "0", "net_spin_moment_mu_B": 0, "atoms": [{"atom": "O213", "bonds_angstrom": {"H214": 0.96, "Ge102": 1.798}, "bond_angles_degrees": [113.0], "iao_charge": -0.8}, {"atom": "H214", "bonds_angstrom": {"O213": 0.96}, "iao_charge": 0.39}, {"atom": "Ge102", "bonds_angstrom": {"O213": 1.798, "Si105": 2.413, "Si94": 2.42, "Ge91": 2.489}, "bond_angles_degrees": [101.2, 105.5, 106.3, 107.5, 117.5, 118.0], "iao_charge": 0.37, "iao_charge_in_the_clean_stack": -0.05}], "new_bonds_angstrom": {"Ge102–O213": 1.8, "O213–H214": 0.96}, "largest_move_of_a_host_atom_angstrom": {"within 5 Å": 0.06, "beyond": 0.03}, "included_correction_for_periodic_images_eV": 0.0, "near_atoms_angstrom": {"O213": [-0.46, -0.15], "H214": [0.58, -0.4, 0.76], "Ge102": [-0.85, 0.87, -0.6], "O158": [1.32, 1.88, 1.61], "Si105": [-1.85, 2.16, 1.17], "Si94": [-2.35, -0.28, -2.12], "Ge91": [0.5, 2.46, -1.95], "O155": [2.64, -0.3, 1.75], "O212": [-2.33, -2.38, 0.19], "O195": [2.28, -2.54, 0.73], "Si133": [2.81, 1.28, 1.71], "Si97": [2.45, -2.43, -0.93], "O178": [-0.82, -2.63, 2.4], "O209": [-0.82, 3.3, 1.71], "O150": [-2.56, 1.49, 2.47], "Si90": [3.27, -2.02], "Ge89": [0.54, -3.18, -2.15], "Ge86": [-0.94, -1.73, -3.44], "Si101": [-3.53, -1.74, -0.76], "Si117": [3.33, -1.74, 1.66], "O143": [-2.97, 2.88, 0.28]}}], "hydrogen's_vibrations_in_r²SCAN": {"charge": "0", "stretches_with_only_that_bond's_atoms_moving_per_cm": [{"bond": "O213–H214", "length_angstrom": 0.964, "with_H": {"harmonic": 3792, "anharmonic_fundamental": 3623}, "with_D": {"harmonic": 2761, "anharmonic_fundamental": 2670}}]}, "run_times": ["r²SCAN relaxation in our DFT code, 10 runs (211 to 212 atoms): 49 to 766 s each on 16 vCPUs (AMD EPYC, Intel Xeon).", "search of the defect's forms with the learned potential PET-MAD, 3 runs (211 to 213 atoms): 143 to 509 s each on 16 vCPUs (AMD EPYC, Intel Xeon).", "r²SCAN single point with a search for lower states in our DFT code, 7 runs (211 to 212 atoms): 142 to 864 s each on 16 vCPUs (AMD EPYC, Intel Xeon).", "r²SCAN rough single points on the proposed forms in our DFT code, 3 runs (211 to 213 atoms): 65 to 138 s each on 16 vCPUs (AMD EPYC, Intel Xeon 6975P-C).", "HSE06 relaxation in our DFT code, 4 runs (211 to 212 atoms): 351 to 678 s each on 16 vCPUs (AMD EPYC, Intel Xeon).", "HSE06 single point with a search for lower states in our DFT code, 4 runs (212 to 213 atoms): 34 to 37 s each on one H100.", "HSE06 single point with a search for lower states in our DFT code, 3 runs (211 atoms): 493 to 1,040 s each on 32 vCPUs (AMD EPYC, Intel Xeon).", "HISS single point with a search for lower states in our DFT code, 4 runs (211 to 212 atoms): 46 to 56 s each on one H200.", "TASK single point with a search for lower states in our DFT code, 4 runs (211 to 212 atoms): 108 to 327 s each on 16 vCPUs (AMD EPYC, Intel Xeon).", "r²SCAN relaxation in our DFT code, 13 runs (212 to 213 atoms): 11 to 18 s each on one H100.", "relaxations with a learned potential, and not DFT, 4 runs (213 atoms): 3 to 14 s each on one shared H100.", "r²SCAN single point with a search for lower states in our DFT code, 6 runs (213 atoms): 12 to 20 s each on one H100.", "HSE06 relaxation in our DFT code, 3 runs (213 atoms): 15 to 25 s each on one H100.", "HISS single point with a search for lower states in our DFT code, 3 runs (213 atoms): 47 to 48 s each on one H100.", "TASK single point with a search for lower states in our DFT code, 3 runs (213 atoms): 12 to 21 s each on one H100.", "r²SCAN displacements of hydrogen in our DFT code (213 atoms): 303 s on 16 vCPUs (Intel Xeon 6975P-C)."]}